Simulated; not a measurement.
{"formula": "K2SrVB5O12", "space_group": "P2_1", "property": "band gap under pressure", "method": {"name": "r²SCAN, from cells of slightly less and more volume with the shape and atoms relaxed, at 0 K", "program": "dft", "known_error": "In our tests of r²SCAN on nine mostly stiff crystals without moments, the gap's dE/d ln V was on average 1.0 eV from the measured one and its dE/dP 7 meV per GPa, though a soft crystal's error per GPa can be many times that."}, "notes": ["The remaining notes are on the crystal's structure and ground state.", "In a chromate or an alkali metal's vanadate, the gap in r²SCAN can be too wide, as four were by 15 to 23% in our tests."], "caution": "Some of these results are doubtful; see the notes after them.", "structure": {"cell": {"a": 6.633, "b": 8.405, "c": 9.981, "beta": 99.67}, "sites": [["K", "2a", 0.0976, 0, 0.4045], ["K", "2a", 0.1678, 0.5898, 0.2522], ["Sr", "2a", 0.432, 0.4666, 0.9724], ["V", "2a", 0.3382, 0.2579, 0.6934], ["B", "2a", 0.0209, 0.7773, 0.9065], ["B", "2a", 0.1222, 0.013, 0.072], ["B", "2a", 0.2787, 0.7741, 0.7425], ["B", "2a", 0.3393, 0.2239, 0.2], ["B", "2a", 0.4788, 0.7621, 0.5623], ["O", "2a", 0.0456, 0.6087, 0.9575], ["O", "2a", 0.0918, 0.7908, 0.7757], ["O", "2a", 0.127, 0.1644, 0.6251], ["O", "2a", 0.1469, 0.8724, 0.0102], ["O", "2a", 0.1945, 0.3242, 0.1137], ["O", "2a", 0.2724, 0.4427, 0.7303], ["O", "2a", 0.2886, 0.0559, 0.1678], ["O", "2a", 0.2921, 0.7818, 0.6051], ["O", "2a", 0.3454, 0.2511, 0.3463], ["O", "2a", 0.4509, 0.1742, 0.8426], ["O", "2a", 0.4542, 0.7552, 0.8373], ["O", "2a", 0.4737, 0.7583, 0.425]], "relaxed_in": "r²SCAN", "starting_structure": "a measured one from the Crystallography Open Database"}, "values": {"gap_slope_with_pressure_meV_per_GPa": 22.5, "gap_slope_with_log_volume_eV": -1.06, "least_direct_gap_slope_with_log_volume_eV": -0.99, "hydrostatic_bulk_modulus_GPa": 47.0}, "ground_state": {"method": "r²SCAN", "program": "dft", "energy_above_hull_meV_per_atom": 0, "band_gap_eV": 4.39, "magnetic_order": "none"}, "notes_on_the_results": {"notes": ["With 2% less and more volume (steps of 0.02 in ln V), and the shape and atoms relaxed, the pressure changes by +0.98 and −0.90 GPa, which is a bulk modulus of 47.0 GPa. Each 1% of volume changes a by 0.21%, b by 0.64% and c by 0.14%, and the angles too.", "The r²SCAN gap changes by +21 meV when squeezed and by −22 meV when stretched, so dE/d ln V is −1.06 eV and dE/dP is 22.5 meV per GPa.", "The least direct gap changes by +19 meV when squeezed and by −20 meV when stretched, so its dE/d ln V is −0.99 eV and its dE/dP is 21.1 meV per GPa.", "A slope of under 1 eV in the volume is within the method's error, so even its sign is unsure."]}, "run_times": {"this_property": ["r²SCAN relaxation in a fixed cell, 7 runs (42 atoms, 72 k-points): from 64 s (5 steps) to 2.1 min (7 steps) on 16 vCPUs (AMD EPYC), summing to 11 min.", "r²SCAN single point with band energies, 3 runs (42 atoms, 24 k-points, bands at 48 k-points): 35 to 40 s each on 16 vCPUs (AMD EPYC), summing to 1.9 min.", "Together these used 3.5 vCPU-hours."]}}